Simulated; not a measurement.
{"formula": "MnRhTe4", "space_group": "P2/m", "property": "magnetic moments under pressure", "method": {"name": "r²SCAN+rVV10, from cells of slightly less and more volume with the shape and atoms relaxed, at 0 K", "program": "dft", "known_error": "In our tests of r²SCAN on three strongly magnetic metals, the net moment's fall with pressure was within 12% of the measured one in two of them, but three times too small in YFe₂, and in 29 crystals whose d ln m/d ln V was 1 or more, another meta-GGA found no magnetic order in half, and typically differed by a factor of two in the rest."}, "notes": ["Its molecules, chains or layers are only weakly bound to one another, so the modulus, and any slope per GPa, is rough.", "The values leave out spin–orbit coupling.", "The remaining notes are on the crystal's structure and ground state.", "r²SCAN+rVV10 can give a metal moments that are too large, or that the real one lacks, and can choose the wrong order."], "values": {"log_moment_slope_with_log_volume": 0.67, "hydrostatic_bulk_modulus_GPa": 41.7}, "structure": {"cell": {"a": 5.564, "b": 3.953, "c": 6.868, "beta": 90.03}, "sites": [["Mn", "1a", 0, 0, 0], ["Rh", "1f", 0, 0.5, 0.5], ["Te", "2m", 0.2507, 0, 0.3402], ["Te", "2n", 0.2531, 0.5, 0.8263]], "relaxed_in": "r²SCAN+rVV10", "starting_structure": "a calculated one from the Alexandria database"}, "ground_state": {"method": "r²SCAN+rVV10", "program": "dft", "energy_above_hull_meV_per_atom": 32, "magnetic_order": "antiferromagnetic"}, "notes_on_the_results": {"notes": ["With 2% less and more volume (steps of 0.02 in ln V), and the shape and atoms relaxed, in the same magnetic order, the pressure changes by +0.90 and −0.76 GPa, which is a bulk modulus of 41.7 GPa. Each 1% of volume changes a by 0.68%, b by 0.16% and c by 0.17%, and the angles too.", "The integral of the spin density's size, which is 0.77 μB per atom, changes by −1.34% when squeezed and by +1.34% when stretched, so d ln m/d ln V is 0.67."]}, "run_times": {"this_property": ["r²SCAN+rVV10 relaxation in a fixed cell, 9 runs (12 atoms, 294 k-points, spin-polarised): from 16 s (1 step) to 52 s (4 steps) on 16 vCPUs, summing to 5.0 min."]}}